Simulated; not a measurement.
{"formula": "Sc2MgRh4Al", "space_group": "P4/mmm", "property": "plasma frequency and Fermi velocity", "method": {"name": "r²SCAN", "program": "The DFT code and BoltzTraP2 26.3.1", "known_error": "In our tests on 28 metals, its plasma frequencies missed the measured ones by 13% in the median and were mostly too high, most of all in the magnets Fe and FeSn, at 1.7 and 2.6 times the measured."}, "notes": ["BoltzTraP2 interpolated the bands from 396 irreducible k-points. The sums over the Fermi surface are at 300 K, without spin–orbit coupling. The plasma frequency is Drude's, unscreened. All electrons are taken to have one mean free path λ, which isn't calculated. Correlations that make electrons heavier are left out."], "values": {"plasma_frequency_eV": 4.6, "rms_fermi_velocity_1e5_m_per_s": 6.25, "resistivity_times_mean_free_path_1e-16_ohm_m2": 15.3, "lowest_plasma_frequency_eV": 4.58, "highest_plasma_frequency_eV": 4.63, "resistivity_times_mean_free_path_along_best_axis_1e-16_ohm_m2": 15.2, "resistivity_times_mean_free_path_along_worst_axis_1e-16_ohm_m2": 15.4}, "structure": {"cell": {"a": 4.408, "c": 6.255}, "sites": [["Sc", "1a", 0, 0, 0], ["Sc", "1d", 0.5, 0.5, 0.5], ["Mg", "1b", 0, 0, 0.5], ["Rh", "4i", 0, 0.5, 0.2424], ["Al", "1c", 0.5, 0.5, 0]], "relaxed_in": "r²SCAN", "starting_structure": "a calculated one from the Open Quantum Materials Database"}, "ground_state": {"method": "r²SCAN", "program": "dft", "energy_above_hull_meV_per_atom": 3, "magnetic_order": "none"}, "notes_on_the_results": {"notes": ["The plasma frequency is 4.58 eV in the ab plane and 4.63 along c, with a root mean square of 4.60. On their own k-mesh, these sums have 0.31 states per eV and atom at the Fermi level.", "The resistivity times λ is 15.4 × 10⁻¹⁶ Ω m² in the ab plane and 15.2 along c, with a harmonic mean of 15.3."]}, "run_times": {"this_property": ["r²SCAN single point with band energies, 2 runs (8 atoms, 392 k-points): 12 s (bands at 75 k-points) and 17 s (bands at 168 k-points) on 4 vCPUs (AMD EPYC).", "r²SCAN single point with band energies, 3 runs (8 atoms, 392 k-points): from 13 s to 14 s (both of those: bands at 320 k-points) on 16 vCPUs (AMD EPYC), summing to 40 s.", "BoltzTraP2, band interpolation and Boltzmann transport, 3 runs (8 atoms, 6 bands): from 7 s (168 irreducible k-points) to 9 s (75 irreducible k-points) on 4 vCPUs (AMD EPYC), summing to 23 s.", "Together these used 14 vCPU-minutes."]}}